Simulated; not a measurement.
{"formula": "Cs3NpO4(OH)2·3H2O", "space_group": "C2/c", "property": "magnetic ground state among collinear orders", "method": {"name": "r²SCAN", "program": "dft", "known_error": "On compounds of Ce, Yb and the actinides in our tests, it told rightly whether a magnet has a net moment or is an antiferromagnet in 29 of 41, and gave moments to 30 of 43 that have no magnetic order."}, "notes": ["The values leave out spin–orbit coupling.", "Where empty 5f levels set the gap, that in r²SCAN can be far narrower than a hybrid functional's, and we haven't tested it against measurement.", "With spin–orbit coupling a gap in r²SCAN is usually too narrow, so it needn't be nearer the real one than the gap without."], "values": {"magnetic_order": "none", "kind_of_order_is_decided_in_this_method": true, "net_moment_μB_per_formula_unit": 0.0}, "structure": {"cell": {"a": 12.582, "b": 11.5, "c": 8.035, "beta": 92.24}, "sites": [["Cs", "4e", 0, 0.0633, 0.25], ["Cs", "8f", 0.1993, 0.4089, 0.4539], ["Np", "4c", 0.25, 0.25, 0], ["O", "4e", 0, 0.5193, 0.25], ["O", "8f", 0.0715, 0.1839, 0.5817], ["O", "8f", 0.0784, 0.3436, 0.9929], ["O", "8f", 0.186, 0.1238, 0.8817], ["O", "8f", 0.2215, 0.1797, 0.2037], ["H", "8f", 0.0139, 0.2424, 0.5647], ["H", "8f", 0.0303, 0.4275, 0.838], ["H", "8f", 0.0592, 0.385, 0.0921], ["H", "8f", 0.097, 0.186, 0.6975]], "relaxed_in": "r²SCAN", "starting_structure": "a calculated one from the Materials Project"}, "ground_state": {"method": "r²SCAN", "program": "dft", "energy_above_hull_meV_per_atom": 0}, "notes_on_the_results": {"notes": ["No moments survive from a start with parallel spins."]}}